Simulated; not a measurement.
{"formula": "La2Zn", "space_group": "Cmcm", "property": "plasma frequency and Fermi velocity", "method": {"name": "r²SCAN", "program": "The DFT code and BoltzTraP2 26.3.1", "known_error": "In our tests on 28 metals, its plasma frequencies missed the measured ones by 13% in the median and were mostly too high, most of all in the magnets Fe and FeSn, at 1.7 and 2.6 times the measured."}, "notes": ["BoltzTraP2 interpolated the bands from 1347 irreducible k-points. The sums over the Fermi surface are at 300 K, without spin–orbit coupling. The plasma frequency is Drude's, unscreened. All electrons are taken to have one mean free path λ, which isn't calculated. Correlations that make electrons heavier are left out."], "values": {"plasma_frequency_eV": 3.01, "rms_fermi_velocity_1e5_m_per_s": 3.2, "resistivity_times_mean_free_path_1e-16_ohm_m2": 19.1, "lowest_plasma_frequency_eV": 2.66, "highest_plasma_frequency_eV": 3.22, "resistivity_times_mean_free_path_along_best_axis_1e-16_ohm_m2": 16.9, "resistivity_times_mean_free_path_along_worst_axis_1e-16_ohm_m2": 24.6}, "structure": {"cell": {"a": 3.84, "b": 17.402, "c": 5.434}, "sites": [["La", "4c", 0, 0.0738, 0.25], ["La", "4c", 0, 0.7797, 0.25], ["Zn", "4c", 0, 0.4256, 0.25]], "relaxed_in": "r²SCAN", "starting_structure": "a calculated one from the Alexandria database"}, "ground_state": {"method": "r²SCAN", "program": "dft", "energy_above_hull_meV_per_atom": 24, "magnetic_order": "none"}, "notes_on_the_results": {"notes": ["The plasma frequency is 3.22 eV along c, 3.11 along a and 2.66 along b, with a root mean square of 3.01. On their own k-mesh, these sums have 1.02 states per eV and atom at the Fermi level.", "The resistivity times λ is 16.9 × 10⁻¹⁶ Ω m² along a, 17.4 along c and 24.6 along b, with a harmonic mean of 19.1.", "The remaining notes are on the crystal's structure and ground state.", "The crystal lies 24 meV per atom above another structure of this formula, one built by analogy with a form of La₂Mg, in space group I4/mmm."]}, "run_times": {"this_property": ["r²SCAN single point with band energies (6 atoms, 280 k-points, bands at 96 k-points): 22 s on 4 vCPUs (Intel Xeon).", "r²SCAN single point with band energies, 6 runs (6 atoms, 280 k-points): from 8 s (bands at 212 k-points) to 30 s (bands at 1,347 k-points) on 16 vCPUs (Intel Xeon), summing to 1.9 min.", "BoltzTraP2, band interpolation and Boltzmann transport, 4 runs (6 atoms, 6 bands): from 3 s (96 irreducible k-points) to 9 s (1,347 irreducible k-points) on 4 vCPUs (Intel Xeon), summing to 19 s.", "Together these used 33 vCPU-minutes."]}}